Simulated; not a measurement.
{"formula": "Ca(N3)2", "space_group": "Fddd", "property": "Seebeck coefficient against doping and temperature", "of": {"carriers": "holes"}, "method": {"name": "Boltzmann equation at a constant relaxation time, on HSE06's bands with spin–orbit coupling, as our own script fitted them to its levels and r²SCAN's", "program": "The DFT code and BoltzTraP2 26.3.1"}, "notes": ["BoltzTraP2 interpolated the bands from 224 k-points that symmetry leaves distinct, and misses further points near the edges by about 1 meV.", "Each mass is that of one parabolic band with as many holes and the same conductivity or Seebeck coefficient.", "While one sign of carrier conducts, the coefficient depends on how the relaxation time changes with energy, and not on its length. The second set of values has scattering in proportion to the density of states, which in doped crystals missed measurements by more, nearly always falling short, and sometimes had the wrong sign.", "Doping only moves the Fermi level in the static crystal's bands, which is crude at 10²¹ per cm³. Phonon drag and polarons are left out, and whether the crystal can be so doped or so heated isn't calculated.", "The remaining notes are on the crystal's structure and ground state.", "r²SCAN makes azides too stable beside N₂. So an azide can seem stable though the real one would release energy by giving off N₂.", "The gap in r²SCAN is typically 20 to 30% too narrow, by our tests."], "caution": "Some of these results are doubtful; see the notes after them.", "structure": {"origin_choice": 2, "cell": {"a": 5.909, "b": 11.049, "c": 11.28}, "sites": [["Ca", "8a", 0.125, 0.125, 0.125], ["N", "16g", 0.125, 0.125, 0.4994], ["N", "32h", 0.0261, 0.3065, 0.9986]], "relaxed_in": "r²SCAN", "starting_structure": "a calculated one from the Materials Project"}, "values": {"net_doping_per_cm3": [1e+18, 1e+19, 1e+20, 1e+21], "seebeck_coefficient_microvolt_per_K": {"300 K": [814, 615, 417, 215], "600 K": [853, 655, 456, 256], "900 K": [878, 680, 482, 282]}, "seebeck_coefficient_with_scattering_by_density_of_states_microvolt_per_K": {"300 K": [803, 605, 409, 224], "600 K": [856, 658, 460, 260], "900 K": [878, 679, 481, 281]}, "seebeck_coefficient_by_axis_microvolt_per_K": {"a": {"300 K": [807, 609, 411, 213], "600 K": [864, 666, 468, 269], "900 K": [902, 703, 505, 307]}, "b": {"300 K": [816, 618, 419, 216], "600 K": [848, 650, 451, 250], "900 K": [867, 669, 470, 270]}, "c": {"300 K": [796, 598, 400, 208], "600 K": [889, 691, 493, 298], "900 K": [936, 738, 540, 343]}}, "conductivity_over_relaxation_time_1e18_per_ohm_m_s": {"300 K": [0.0059, 0.059, 0.59, 5.9], "600 K": [0.0055, 0.055, 0.55, 5.5], "900 K": [0.0052, 0.052, 0.52, 5.1]}, "conductivity_over_relaxation_time_by_axis_1e18_per_ohm_m_s": {"a": {"300 K": [0.0038, 0.038, 0.37, 3.7], "600 K": [0.0036, 0.036, 0.36, 3.5], "900 K": [0.0036, 0.036, 0.36, 3.6]}, "b": {"300 K": [0.013, 0.13, 1.3, 14], "600 K": [0.012, 0.12, 1.2, 12], "900 K": [0.011, 0.11, 1.1, 11]}, "c": {"300 K": [0.00065, 0.0065, 0.065, 0.6], "600 K": [0.00065, 0.0065, 0.065, 0.65], "900 K": [0.00076, 0.0077, 0.077, 0.78]}}, "fermi_level_below_the_valence_band_top_eV": {"300 K": [-0.18, -0.12, -0.06, 0.01], "600 K": [-0.41, -0.29, -0.17, -0.04], "900 K": [-0.65, -0.47, -0.29, -0.1]}, "conductivity_mass_in_electron_masses": {"300 K": [4.7, 4.7, 4.7, 4.8], "600 K": [5.1, 5.1, 5.1, 5.1], "900 K": [5.4, 5.4, 5.4, 5.5]}, "seebeck_mass_in_electron_masses": {"300 K": [12, 12, 12, 11], "600 K": [8.1, 8.1, 8.1, 7.7], "900 K": [6.6, 6.6, 6.6, 6.3]}, "highest_power_factor_over_relaxation_time_1e10_W_per_m_K2_s": {"300 K": 27, "600 K": 36, "900 K": 41}, "doping_at_that_power_factor_per_cm3": {"300 K": 1e+21, "600 K": 1e+21, "900 K": 1e+21}, "seebeck_coefficient_at_that_power_factor_microvolt_per_K": {"300 K": 215, "600 K": 256, "900 K": 282}, "gap_of_these_bands_eV": 4.77}, "ground_state": {"method": "r²SCAN", "program": "dft", "energy_above_hull_meV_per_atom": 86, "magnetic_order": "none"}, "notes_on_the_results": {"notes": ["The bands are r²SCAN's, corrected by a fit to HSE06's own levels at 49 k-points. Near the edges the fit misses a point that is left out of it by about 2 meV, on average.", "The bands have a gap of 4.77 eV, against a gap of 3.90 eV in r²SCAN with spin–orbit coupling.", "Within 0.3 eV of their top, the valence bands have maxima at Γ (one valley), at the zone-boundary point k = (0, 0, 1) (one valley, 0.05 eV lower) and at a point near k = (0, 0, 0.48) (2 valleys, 0.16 eV lower). Here k is in the reciprocal axes of the conventional cell. Valleys with a barrier of under 15 meV between them count as one.", "The values without an axis are for grains of all orientations side by side. It can conduct under 5% as well along c as it does at best, so the coefficient there is of little use.", "The highest power factor is sought among the dopings of 10¹⁷ to 10²¹ per cm³ that give the coefficient the carriers' own sign, and leave the Fermi level within 0.5 eV of the gap. At 300, 600 and 900 K it is still rising at one of those limits.", "The remaining notes are on the crystal's structure and ground state.", "Learned potentials relaxed some other structures of this formula and put them higher, and DFT didn't calculate them, so one may still be lower."], "on_the_method": {"known_error": "In our only tests with gaps over 1 eV in r²SCAN, on three oxides and TiCoSb, whose gaps reach 2.2 eV, it fell short of all 14 measured coefficients, typically by a third."}}, "run_times": {"this_property": ["r²SCAN+SOC single point with band energies, 5 runs (14 atoms, 45 k-points): from 8 s (bands at 9 k-points) to 23 s (bands at 96 k-points) on 16 vCPUs (AMD EPYC), summing to 71 s.", "Gaussian-process model of a hybrid's correction to the bands, 3 runs: 2 to 3 s each on 4 vCPUs (AMD EPYC), summing to 8 s.", "HSE06+SOC single point with band energies, 2 runs (14 atoms, 3×3×3 k-mesh, light settings): 1.7 min (bands at 18 k-points) and 2.6 min (bands at 23 k-points) on 16 vCPUs (AMD EPYC).", "BoltzTraP2, band interpolation and Boltzmann transport (14 atoms, 12 bands, 224 irreducible k-points): 5 s on 4 vCPUs (AMD EPYC).", "BoltzTraP2, band interpolation and search for valleys (14 atoms, 12 bands, 224 irreducible k-points): 2 s on 4 vCPUs (AMD EPYC).", "Together these used 89 vCPU-minutes."]}}